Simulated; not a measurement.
{"formula": "CrTi2S6", "space_group": "C2/m", "property": "magnetic moments under pressure", "method": {"name": "r²SCAN+rVV10, from cells of slightly less and more volume with the shape and atoms relaxed, at 0 K", "program": "dft", "known_error": "In our tests of r²SCAN on three strongly magnetic metals, the net moment's fall with pressure was within 12% of the measured one in two of them, but three times too small in YFe₂, and in 29 crystals whose d ln m/d ln V was 1 or more, another meta-GGA found no magnetic order in half, and typically differed by a factor of two in the rest."}, "notes": ["Its molecules, chains or layers are only weakly bound to one another, so the modulus, and any slope per GPa, is rough.", "The remaining notes are on the crystal's structure and ground state.", "Without a U, r²SCAN+rVV10 can turn an insulating sulfide or selenide with moments into a metal, as r²SCAN did GaV₄S₈ in our tests, though most such metals had no gap in HSE06 either.", "r²SCAN+rVV10 can give a metal moments that are too large, or that the real one lacks, and can choose the wrong order."], "caution": "The crystal's structure or ground state is in some doubt; see the notes after the results.", "structure": {"cell": {"a": 15.277, "b": 3.379, "c": 7.028, "beta": 108}, "sites": [["Cr", "2a", 0, 0, 0], ["Ti", "4i", 0.338, 0, 0.6728], ["S", "4i", 0.1628, 0, 0.0844], ["S", "4i", 0.169, 0, 0.5775], ["S", "4i", 0.5, 0, 0.7615]], "relaxed_in": "r²SCAN+rVV10", "starting_structure": "a calculated one from the Alexandria database"}, "values": {"log_moment_slope_with_log_volume": 0.14, "hydrostatic_bulk_modulus_GPa": 32.6}, "ground_state": {"method": "r²SCAN+rVV10", "program": "dft", "energy_above_hull_meV_per_atom": 63, "magnetic_order": "ferromagnetic", "kind_of_order_is_decided_in_this_method": false}, "notes_on_the_results": {"notes": ["With 2% less and more volume (steps of 0.02 in ln V), and the shape and atoms relaxed, in the same magnetic order, the pressure changes by +0.74 and −0.56 GPa, which is a bulk modulus of 32.6 GPa. Each 1% of volume changes a by 0.49%, b by 0.11% and c by 0.61%, and the angles too.", "The integral of the spin density's size, which is 0.40 μB per atom, changes by −0.42% when squeezed and by +0.14% when stretched, so d ln m/d ln V is 0.14. The net moment changes by +0.009 and +0.003 μB per formula unit.", "The remaining notes are on the crystal's structure and ground state.", "The magnetic order is undecided, since the lowest states are too close to rank with confidence."]}, "run_times": {"this_property": ["r²SCAN+rVV10 relaxation in a fixed cell, 9 runs (9 atoms, 525 k-points, spin-polarised): from 17 s (1 step) to 40 s (5 steps) on 16 vCPUs (AMD EPYC), summing to 4.3 min."]}}